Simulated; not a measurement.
{"formula": "Zn2SiO4", "space_group": "I-42d", "property": "refractive index and optical absorption", "method": {"name": "r²SCAN by independent particles, moved to HSE06's gap, without excitons, local fields, phonons or spin–orbit coupling", "program": "dft", "known_error": "In our tests on 54 crystals with direct gaps over 1.2 eV, it missed the refractive index measured below the gap by 3% on average, while Abbe numbers were about a quarter too high, and absorption near the edge was often only half the measured."}, "notes": ["The remaining notes are on the crystal's structure and ground state.", "The measured crystal that matches it was made under high pressure, and may be only metastable at normal pressure.", "A real form can lie above another if it is made at high pressure or temperature. DFT can also misrank two forms, as r²SCAN puts rutile above anatase, and hcp Co above bcc.", "The gap in r²SCAN is typically 20 to 30% too narrow, by our tests."], "caution": "The crystal's structure or ground state is in some doubt; see the notes after the results.", "structure": {"cell": {"a": 7.013, "c": 6.442}, "sites": [["Zn", "8d", 0.3438, 0.25, 0.125], ["Si", "4a", 0, 0, 0], ["O", "16e", 0.0151, 0.693, 0.3921]], "relaxed_in": "r²SCAN", "starting_structure": "a measured one from the Crystallography Open Database"}, "values": {"refractive_index_at_long_wavelengths": 1.73, "electronic_permittivity": 3.0, "refractive_index_at_589_nm": 1.75, "refractive_index_at_589_nm_by_polarisation": {"across c": 1.76, "along c": 1.74}, "birefringence_at_long_wavelengths": 0.015, "birefringence_at_589_nm": 0.015, "abbe_number": 52, "onset_of_direct_absorption_at_1_per_μm_eV": 4.99, "onset_above_band_gap_eV": 0.25, "onset_of_direct_absorption_at_10_per_μm_eV": 5.87, "direct_absorption_at_589_nm_per_μm": 0, "efficiency_of_an_ideal_solar_cell_0.5_μm_thick_by_direct_absorption_percent": 0.0}, "measured": ["Measured on Zn2SiO4 (willemite, R-3): refractive index 1.7 (single crystal, at 589 nm, single value for birefringent crystal).", "Measured on Zn2SiO4 (willemite, R-3): refractive index 1.691 (single crystal, at 589 nm, in the basal plane).", "Measured on Zn2SiO4 (willemite, R-3): refractive index 1.72 (single crystal, at 589 nm, along c).", "Measured on Zn2SiO4 (willemite): refractive index 1.691 (natural mineral).", "Measured on Zn2SiO4 (willemite, R-3): refractive index 1.691 (single crystal, at 589 nm, in the basal plane, approximate).", "Measured on Zn2SiO4 (willemite, R-3): refractive index 1.723 (single crystal, at 589 nm, along c, 298 K).", "Measured on Zn2SiO4 (willemite, R-3): size of the birefringence 0.03 (at 589 nm).", "Measured on Zn2SiO4 (rhombohedral, R-3): size of the birefringence 0.02."], "ground_state": {"method": "r²SCAN", "program": "dft", "energy_above_hull_meV_per_atom": 15, "magnetic_order": "none"}, "notes_on_the_results": {"notes": ["Every transition is moved up by 1.32 eV, which makes the least direct gap 4.81 eV, as in HSE06. The band gap in HSE06 is 4.74 eV, and without phonons nothing is absorbed between the two.", "The transition across r²SCAN's least direct gap, at Γ, is forbidden or nearly so: its Kane energy 2|p|²/m is under 0.01 eV. The first transition at that point whose mean Kane energy is 1 eV or more lies 0.21 eV higher.", "The polarisations' onsets lie close together: their spread, from where one reaches 1 per μm to where all do, is 0.05 eV.", "The onsets share the error of HSE06's gap. In our tests on crystals other than halides to which it gave 4 to 6 eV, HSE06 missed 14 measured band gaps by 0.4 eV on average, nearly always too narrow, and 28 edges of absorption by as much, either way.", "The remaining notes are on the crystal's structure and ground state.", "The crystal lies 15 meV per atom above another structure of this formula, a measured one (COD 9007627) in space group R-3."]}, "run_times": {"this_property": ["HSE06 single point with band energies (14 atoms, 32 k-points, bands at 1 k-point): 13 s on 16 vCPUs (AMD EPYC).", "r²SCAN single point with independent-particle optics, 2 runs (14 atoms, 5×5×5 k-mesh): 19 s (1 k-point for the optics, 22 empty bands) and 1.8 min (38 empty bands) on 4 vCPUs.", "Together these used 12 vCPU-minutes."]}}